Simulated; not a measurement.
{"formula": "InSiTe", "space_group": "R-3m", "property": "point defect", "of": {"defect": "As on Te's site"}, "method": {"name": "HSE06 supercell at one k-point, with the atoms held where r²SCAN+rVV10 left them after a search in PBEsol, and corrected for its size", "program": "VASP 6.6.1, with our DFT code for the band gap and the permittivities, and pydefect 0.10.1 for the correction"}, "notes": ["Charges from +3 to −1 were calculated, in a supercell of 48 atoms whose images lie 10.9 Å apart. There, at one mean-value k-point, away from Γ, VASP relaxed 14 defect structures with PBEsol, and then, with r²SCAN+rVV10, the best at each charge that the defect held. A relaxation stops, often at its first step in the second functional, once it is predicted to gain under 4 meV more in the first or 8 meV in the second, and that gain is counted. One that runs out of steps may have up to 50 meV left. The size correction (after Kumagai and Oba) uses a static permittivity of 9.0 to 12.2 by axis.", "Only the nearest neighbours are listed, so longer bonds may be left out.", "A shallow level's depth isn't the hybrid's own, since the model takes its mass and permittivity from the study in r²SCAN.", "The remaining notes are on the crystal's structure and ground state.", "Without spin–orbit coupling, a narrow gap in r²SCAN+rVV10 of a compound of Sb, Te, Hg or Tl can be too wide as well as too narrow.", "With spin–orbit coupling a gap in r²SCAN+rVV10 is usually too narrow, so it needn't be nearer the real one than the gap without."], "caution": "The crystal's structure or ground state is in some doubt; see the notes after the results.", "values": {"host_band_gap_eV": 0.9, "stable_charges": [0, -1], "transition_levels": [{"charges": "0/-1", "above_valence_band_eV": 0.03, "below_conduction_band_eV": 0.87, "kind": "shallow acceptor"}]}, "structure": {"cell": {"a": 4.104, "c": 36.788}, "sites": [["In", "6c", 0, 0, 0.2463], ["Si", "6c", 0, 0, 0.1761], ["Te", "6c", 0, 0, 0.3799]], "relaxed_in": "r²SCAN+rVV10", "starting_structure": "a guess, made by putting other elements into a structure that a learned potential had relaxed, and scaling its cell"}, "ground_state": {"method": "r²SCAN+rVV10", "program": "our DFT code", "energy_above_hull_meV_per_atom": 100, "magnetic_order": "none"}, "notes_on_the_results": {"notes": ["VASP then ran HSE06 on two of the defect's structures and on the perfect cell, with the atoms held. Those are the states that were stable in r²SCAN or might become so, and the hybrid hasn't tested any other charge. The valence-band top is the perfect cell's highest level, moved by r²SCAN's step from its k-point to the true top, and the gap of 0.9 eV is HSE06's by our DFT code. These values leave out spin–orbit coupling, which narrows the ground state's gap by 0.11 eV.", "As the Fermi level rises through the gap, the defect's charge goes from 0 to −1. (0/−1) is shallow: no deeper state of its hole was found, and a hydrogen-like model with a calculated band mass of 0.26 free-electron masses binds it by roughly 0.029 eV. No positive state was found to be stable in the gap.", "Counting from the valence-band top, the study from r²SCAN+rVV10's energies, in the same gap, has (0/−1) shallow, about 0.029 eV from the valence-band top by a hydrogen-like model.", "At a charge of −1, it has 3 In at 2.59 Å, where Te had 3 In at 2.80 Å.", "The remaining notes are on the crystal's structure and ground state.", "The crystal's relaxation moved far from the starting structure."], "on_the_method": {"known_error": "Only two deep acceptors' levels were checked, which were 0.06 and 0.13 eV deeper than measured."}}, "run_times": {"this_property": ["Our DFT code, r²SCAN single point, 2 runs (6 atoms): 5 s (256 k-points) and 7 s (64 k-points) on 4 vCPUs (AMD EPYC).", "Our DFT code, r²SCAN single point with band energies, 2 runs (6 atoms, 128 k-points): 5 s (bands at 3 k-points) and 8 s (bands at 89 k-points) on 4 vCPUs (AMD EPYC).", "Our DFT code, HSE06 single point with band energies (6 atoms, 100 k-points, bands at 1 k-point): 41 s on 16 vCPUs (AMD EPYC).", "Our DFT code, r²SCAN single point with band energies (6 atoms, 98 k-points, bands at 4 k-points): 6 s on 4 vCPUs (AMD EPYC).", "Our DFT code, r²SCAN DFPT Γ-point phonons, permittivity and Born charges with their ground state (6 atoms, 256 k-points, further k-points of its own for the field's response): 70 s on 16 vCPUs (AMD EPYC).", "pydefect, finite-size charge corrections, 16 runs: 2 to 4 s each on 4 vCPUs, summing to 42 s.", "Its runs, timed or not, include those on the perfect crystal, and the semilocal search for the defect's structures."]}}